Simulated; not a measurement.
{"formula": "C13H13Cl3N2OPt", "space_group": "P-1", "property": "Bader charges", "method": {"name": "r²SCAN+rVV10, with Bader's analysis of the density", "program": "our DFT code", "known_error": "In our tests on over 100 crystals, our DFT code's and VASP's mean charges of an element differed by 0.01 e in the median, and by about 0.3 e at most, in perchlorates, where our DFT code's match a calculation with all the electrons."}, "notes": ["Sites are numbered by element in the order of the structure's list, and are given only where an element's atoms differ by 0.05 e or more.", "A Bader charge is not an oxidation state: in a salt it's usually smaller, and in an alloy it also counts how the atoms share the space.", "Our own script averages the atoms' charges, and gives any maximum of the density on a bond between two like atoms of a non-metal or metalloid to those atoms.", "The values leave out spin–orbit coupling.", "The remaining notes are on the crystal's structure and ground state.", "In a crystal of molecules, the gap in r²SCAN+rVV10 was typically 35 to 45% narrower than by G₀W₀ in our tests."], "values": {"mean_charges_e": {"N": -1.26, "H": 0.1, "Pt": 1.08, "C": 0.22, "O": -1.21, "Cl": -0.47}, "charges_of_unlike_sites_e": {"H1": 0.1, "H2": 0.11, "H3": 0.06, "H4": 0.11, "H5": 0.05, "H6": 0.16, "H7": 0.14, "H8": 0.11, "H9": 0.04, "H10": 0.07, "H11": 0.06, "H12": 0.12, "H13": 0.12, "C1": 0.01, "C2": 0.49, "C3": 0.01, "C4": 0.01, "C5": 0.5, "C6": 0.52, "C7": 0.53, "C8": -0.06, "C9": 1.0, "C10": -0.02, "C11": -0.16, "C12": 0.0, "C13": -0.02}, "mean_basin_volumes_Å3": {"N": 11.8, "H": 6.0, "Pt": 14.1, "C": 10.0, "O": 17.7, "Cl": 31.0}}, "structure": {"cell": {"a": 6.602, "b": 10.503, "c": 11.499, "alpha": 92.67, "beta": 106.06, "gamma": 107.02}, "sites": [["N", "2i", 0.0595, 0.4254, 0.2536], ["N", "2i", 0.1741, 0.7725, 0.9292], ["H", "2i", 0.0357, 0.2318, 0.7279], ["H", "2i", 0.1959, 0.6993, 0.4547], ["H", "2i", 0.1933, 0.038, 0.4586], ["H", "2i", 0.2199, 0.3942, 0.9179], ["H", "2i", 0.1931, 0.099, 0.6064], ["H", "2i", 0.2553, 0.4779, 0.4342], ["H", "2i", 0.2488, 0.9711, -0.004], ["H", "2i", 0.3557, 0.5365, 0.0719], ["H", "2i", 0.4445, 0.101, 0.5785], ["H", "2i", 0.447, 0.2042, 0.3616], ["H", "2i", 0.4651, 0.3772, 0.3865], ["H", "2i", 0.4393, 0.269, 0.7674], ["H", "2i", 0.4851, 0.0429, 0.8065], ["Pt", "2i", 0.0826, 0.2372, 0.2353], ["C", "2i", 0.0104, 0.329, 0.7326], ["C", "2i", 0.0807, 0.5444, 0.8437], ["C", "2i", 0.1135, 0.4196, 0.8389], ["C", "2i", 0.1221, 0.6347, 0.3678], ["C", "2i", 0.1551, 0.5111, 0.3578], ["C", "2i", 0.2004, 0.6514, 0.9471], ["C", "2i", 0.2825, 0.8782, 0.0158], ["C", "2i", 0.2816, 0.1142, 0.5386], ["C", "2i", 0.3211, 0.2533, 0.5044], ["C", "2i", 0.3392, 0.6344, 0.0564], ["C", "2i", 0.3657, 0.2736, 0.3857], ["C", "2i", 0.4275, 0.8684, 0.126], ["C", "2i", 0.4542, 0.7443, 0.1466], ["O", "2i", 0.3291, 0.3475, 0.5747], ["Cl", "2i", 0.0699, 0.0148, 0.2043], ["Cl", "2i", 0.1706, 0.8217, 0.6549], ["Cl", "2i", 0.3331, 0.2966, 0.1232]], "relaxed_in": "r²SCAN+rVV10", "starting_structure": "a measured one from the Crystallography Open Database"}, "ground_state": {"method": "r²SCAN+rVV10", "program": "our DFT code", "energy_above_hull_meV_per_atom": 231, "magnetic_order": "none"}, "run_times": {"this_property": ["Our DFT code, r²SCAN+rVV10 single point with Bader charges (66 atoms, 72 k-points): 59 s on 16 vCPUs (Intel Xeon)."]}}